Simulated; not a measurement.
{"formula": "Gd(OH)3", "space_group": "P6_3/m", "property": "dielectric response", "method": {"name": "r²SCAN finite displacements for the vibrations and the Born charges, by forces and Berry phases, and HSE06 perturbation theory for the electronic permittivity, at 0 K, in its magnetic order and averaged over that order's domains", "program": "dft", "known_error": "In our tests of this method on magnetic insulators in which HSE06 gave a value, most of them with a U, the electronic permittivity was typically 5% from the measured one (12 crystals, whose mean errors reached 10%), and the static one typically 7% (15, many measured at room temperature, whose mean errors reached 21%), but no tested crystal was molecular or hydrogen-bonded."}, "notes": ["Perturbation theory here doesn't take r²SCAN with spin, so the electronic permittivity is HSE06's, on the same structure.", "Harmonic stretches of bonds to H lie several per cent above the real ones.", "The indices and the reflectance, at normal incidence, hold well below the gap and above the vibrations, and the polarisability is by Clausius and Mossotti's relation. A single permittivity is a mean over directions, and the single index and the reflectance follow from the mean electronic permittivity. The principal indices are listed lowest first, and the birefringence is their spread.", "Tensors have x along a and y in the plane of a and b, and a Born tensor is that of the atom at its site's listed position, with a row for each direction of the field.", "The listed frequencies are harmonic, at Γ and transverse, with each degenerate set given once. Stability away from Γ wasn't calculated.", "The remaining notes are on the crystal's structure and ground state.", "The gap in r²SCAN is typically 20 to 30% too narrow, by our tests.", "r²SCAN can choose the wrong magnetic order, or give one to a crystal that really has none."], "caution": "Some of these results are doubtful; see the notes after them.", "values": {"static_permittivity": null, "electronic_permittivity": 3.08, "ionic_permittivity": null, "refractive_index": 1.75, "principal_refractive_indices": [1.736, 1.736, 1.789], "birefringence": 0.053, "reflectance_below_the_gap": 0.075, "electronic_polarisability_Å3_per_formula_unit": 6.13, "static_permittivity_tensor": null, "electronic_permittivity_tensor": [[3.01, 0, 0], [0, 3.01, 0], [0, 0, 3.2]], "born_charges_e": [{"site": "Gd", "mean": 3.69, "tensor": [[3.53, 0.01, 0], [-0.01, 3.53, 0], [0, 0, 4.01]]}, {"site": "O", "mean": -1.59, "tensor": [[-1.74, 0.33, 0], [0.31, -1.23, 0], [0, 0, -1.81]]}, {"site": "H", "mean": 0.36, "tensor": [[0.32, -0.12, 0], [-0.1, 0.3, 0], [0, 0, 0.47]]}], "infrared_active_frequencies_cm-1": [143, 271, 292, 342, 694, 3796], "permittivity_that_each_adds": null, "other_optical_frequencies_cm-1": [113, 135, 199, 230, 274, 277, 311, 327, 381, 396, 461, 463, 619, 680, 718, 721, 760, 3787, 3796, 3796], "highest_polar_longitudinal_frequency_cm-1": 3802}, "measured": ["Measured on Gd(HO)3 (P63/m): highest zone-centre phonon 3615 cm⁻¹ (nanostructure, FTIR)."], "structure": {"cell": {"a": 6.339, "c": 3.609}, "sites": [["Gd", "2c", "1/3", "2/3", 0.25], ["O", "6h", 0.3943, 0.311, 0.25], ["H", "6h", 0.276, 0.1399, 0.25]], "relaxed_in": "r²SCAN", "starting_structure": "a measured one from the Crystallography Open Database"}, "ground_state": {"method": "r²SCAN", "program": "dft", "energy_above_hull_meV_per_atom": 0, "magnetic_order": "antiferromagnetic"}, "notes_on_the_results": {"notes": ["The static permittivity is too unsure to count as a result. It rests on a polar vibration so soft, at 143 cm⁻¹, that a small error in the forces would change it by more than a fifth. As calculated, the static permittivity would be 7.49 in the plane of a and b and 55.0 along c, with a mean of 23.3. The polar vibrations' mean frequency, weighted by what each adds and taken over inverse squares, is only roughly 152 cm⁻¹.", "The lowest optical vibration's kinetic energy is 97% Gd, and the highest one's 94% H.", "The structure's symmetry forbids piezoelectricity.", "For comparison, the crystal was relaxed again and calculated wholly in PBEsol. Its volume there is 2.6% smaller. Its gap on the k-mesh is then 3.50 eV. That gives a mean electronic permittivity of 3.62 and no firm static one, with the lowest vibration at 154i cm⁻¹. That relaxation, and any run in PBEsol with phonons or Berry phases, count in this record's times, but not in its values."]}, "run_times": {"this_property": ["r²SCAN finite-difference Γ-point phonons with their ground state (28 atoms, 4×4×4 k-mesh, spin-polarised): 4.5 min on 16 vCPUs (AMD EPYC).", "r²SCAN single point with Berry-phase polarisation, 15 runs (28 atoms, 4×4×4 k-mesh, spin-polarised): 8 to 25 s each on 16 vCPUs, summing to 5.0 min.", "HSE06 single point (28 atoms, 18 k-points, spin-polarised): 21 s on 16 vCPUs (AMD EPYC).", "HSE06 DFPT permittivity and Born charges with their ground state (28 atoms, 18 k-points, further k-points of its own for the field's response, spin-polarised): 2.4 min on 32 vCPUs (AMD EPYC).", "PBEsol single point (28 atoms, 4×4×4 k-mesh, spin-polarised): 12 s on 4 vCPUs (AMD EPYC).", "PBEsol single point (28 atoms, 180 k-points, spin-polarised): 9 s on 16 vCPUs (AMD EPYC).", "PBEsol relaxation (28 atoms, 4×4×4 k-mesh, spin-polarised, 9 steps): 13 s on 16 vCPUs (AMD EPYC).", "PBEsol single point with band energies, 2 runs (28 atoms, 180 k-points, spin-polarised): 12 s (bands at 4 k-points) and 14 s (bands at 74 k-points) on 16 vCPUs (AMD EPYC).", "PBEsol DFPT Γ-point phonons, permittivity and Born charges with their ground state (28 atoms, 4×4×4 k-mesh, further k-points of its own for the field's response, spin-polarised): 1.8 min on 16 vCPUs (AMD EPYC).", "Together these used 4.6 vCPU-hours."]}}